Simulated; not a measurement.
{"fragment": "cyclo[CCCH2CH2CHCHCHCH2]", "formula": "C8H9", "face": "Rh(211)", "about": "Part of a network of reactions for the thermal atomic layer deposition of Rh on itself. The slab was cut from the crystal at rev-vdW-DF2's lattice (a = 3.811 Å), and is 8.4 Å thick, with its lowest 50% of atoms held. It has (111) terraces three atoms wide, between (100) steps. In rev-vdW-DF2's tests of this slab with Cl, CO and an adatom, a finer k-mesh than the energies' moved an energy of adsorption by up to 0.02 eV (1.3%), a wider cell (where the site was the same) by 0.006 eV (0.4%), and more held layers by 0.03 eV (1.7%), where the percentages are of those energies' mean size. The clean slab has no moment in rev-vdW-DF2, but r²SCAN+rVV10 has a magnetic state that is 2 meV an atom lower, which isn't used.", "method": "Plane-wave PAW DFT. rev-vdW-DF2 made the structures and vibrations, from starts that learned potentials proposed, and r²SCAN+rVV10, optB88-vdW and RPBE are single points on those structures. optB88-vdW is close kin to rev-vdW-DF2, so their agreement shows little, and RPBE has no dispersion, so it binds large fragments too weakly. A star marks what is adsorbed. Each fragment is alone in its cell on a clean face, where a film that grows is crowded and rough. Energies are electronic, with no zero-point energy unless they say so. The slab is Rh72, with its lowest 36 atoms held, in a cell of 1.07 nm² by 25 Å, with a dipole correction. Its k-mesh is 2×2 shifted for structures and 3×3 for energies, which are extrapolated from a Gaussian smearing of 0.2 eV. Each energy had a search for lower electronic states. rev-vdW-DF2's also tested for a magnet, and the other methods have spin only where it found one. Free molecules and solids were relaxed in rev-vdW-DF2 too, in cells and meshes of their own, and each method has one cutoff for them and the slab. Atoms count as bonded within 1.22 times the sum of their covalent radii plus 0.1 Å, and hollows of different stacking aren't told apart. Wavenumbers are with the slab held still, so by the reduced mass the stretch of a bond to one of its atoms is too low, by up to about half where that atom is much the lighter.", "search": "The learned potential PET-MAD relaxed 112 starts, which were made by docking it at random sites. It then tried 96 changes to the lowest. Another learned potential relaxed 144 more starts. DFT relaxed 5 of the proposed structures.", "known_errors": ["Against 9 binding energies of H, O and small molecules on Ru, Rh and Ir, derived from measurements, the mean absolute error was 0.33 eV (29% of the mean size) in rev-vdW-DF2, 0.49 (43%) in r²SCAN+rVV10, 0.33 (29%) in optB88-vdW and 0.29 (25%) in RPBE. In rev-vdW-DF2, all of them were too strong. RPBE's error is mostly that of NH₃ and two alkanes, which it binds too weakly or not at all. In rev-vdW-DF2, 7 differences between them of over 0.2 eV (0.61 on average) were 25% off, and 100% had the right sign. So rev-vdW-DF2 missed our pass mark (0.2 eV and 25%, with differences under 50% off and 85% right in sign). Trends between faces are barely tested. No measured case had a halogen, a precursor or a large ligand, or was on Mo or a compound.", "A random 75 early fragments were searched again, about three times as hard and from another seed. In rev-vdW-DF2 that found a state over 0.1 eV lower (3% of a mean formation energy) in 6 of them, by at most 0.8 eV. The larger ones among them had had about 50 to 65 starts on PET-MAD, where later ones have 112."], "first_starts_that_became_something_else_on_PET-MAD": {"cyclo[CCCH2CH2CHCCHCH2]* + H*": 5, "cyclo[CCCH2CCHCHCH2CH2]* + H*": 1, "cyclo[CCCH2CH2CH(CH)CHCH2]*": 1}, "formation_energy_eV": {"reaction": "8 CH4(g) → cyclo[CCCH2CH2CHCHCHCH2]* + 11.5 H2(g)", "rev-vdW-DF2": 6.03, "r²SCAN+rVV10": 6.68, "optB88-vdW": 6.14, "RPBE": 9.17, "range": "3.14 eV, 45% of their mean size (0.65 eV without RPBE)", "signs": "agree"}, "in_rev-vdW-DF2": {"bonded": "C to 2 Rh (×2); C to 1 Rh (×3)", "bonds_to_the_slab_Å": {"C1–Rh(s)": [2.04, 2.15], "C2–Rh(s)": [2.02, 2.14], "C9–Rh(s)": [2.1], "C11–Rh(s)": [2.26], "C13–Rh(s)": [2.14]}, "own_bonds_Å": {"C1–C2": 1.4, "C2–C3": 1.51, "C3–C6": 1.56, "C6–C9": 1.52, "C9–C11": 1.46, "C11–C13": 1.43, "C1–C15": 1.51, "C13–C15": 1.53}, "bader_charge_e": -0.37, "bader_charges_e": {"C1": -0.2, "C2": -0.21, "C3": 0.04, "C6": 0.05, "C9": -0.09, "C11": -0.1, "C13": -0.09, "C15": 0.06}, "work_function_eV": {"clean": 5.15, "with_it": 4.27}, "d_band_centre_of_the_bonded_atoms_when_clean_eV": -1.76, "largest_move_of_a_slab_atom_Å": 0.16, "wavenumbers_cm-1": "79 118 136 156 228 275 290 311 352 379 406 489 535 582 656 684 749 778 813 822 845 850 926 956 989 1006 1041 1100 1138 1172 1198 1209 1246 1259 1306 1323 1349 1381 1394 1401 1415 1428 2877 2892 2907 2933 2954 2956 2978 3004 3022", "poses_and_their_eV_above_it_on_the_structures_mesh": [["C to 2 Rh (×2); C to 1 Rh (×3)", 0.0], ["C to 2 Rh (×3); C to 1 Rh (×2); H to 1 Rh", 0.39], ["C to 2 Rh (×3); C to 1 Rh (×2); H to 1 Rh", 0.41]], "structure_Å": "C1 0.00 0.00 0.55; C2 1.13 -0.83 0.53; C3 1.86 -1.34 1.75; H4 2.24 -0.48 2.32; H5 2.75 -1.91 1.42; C6 1.01 -2.24 2.68; H7 0.69 -1.64 3.56; H8 1.67 -3.03 3.07; C9 -0.24 -2.92 2.12; H10 -0.35 -3.94 2.53; C11 -1.53 -2.23 2.11; H12 -2.37 -2.85 2.45; C13 -1.83 -0.84 1.99; H14 -2.76 -0.52 2.48; C15 -0.81 0.29 1.79; H16 -0.15 0.39 2.67; H17 -1.37 1.23 1.69; Rh(s) -0.89 0.08 -1.28; Rh(s) 1.56 0.95 -0.57; Rh(s) 1.23 -1.66 -1.31; Rh(s) -0.25 -3.42 0.08; Rh(s) -2.35 -1.67 0.08"}, "run_times": ["a search for a fragment's poses with the learned potential PET-MAD (89 atoms): 586 s on 16 vCPUs (AMD EPYC).", "relaxations with a learned potential, and not DFT (89 atoms): 23 s on one shared H100.", "rev-vdW-DF2 relaxation of a slab, 6 runs (72 to 89 atoms): 34 to 481 s each on 16 vCPUs (AMD EPYC, Intel Xeon).", "rev-vdW-DF2 single point on a slab, with a search for lower electronic states, 3 runs (72 to 89 atoms): 25 to 379 s each on 16 vCPUs (AMD EPYC).", "r²SCAN+rVV10 single point on a slab, with a search for lower electronic states, 2 runs (72 to 89 atoms): 122 to 190 s each on 16 vCPUs (AMD EPYC).", "optB88-vdW single point on a slab, with a search for lower electronic states, 2 runs (72 to 89 atoms): 38 to 55 s each on 16 vCPUs (AMD EPYC).", "RPBE single point on a slab, with a search for lower electronic states, 2 runs (72 to 89 atoms): 29 to 44 s each on 16 vCPUs (AMD EPYC).", "rev-vdW-DF2 force constants of an adsorbate by finite differences in the DFT code, 3 runs (89 atoms): 567 to 820 s each on 16 vCPUs (AMD EPYC, Intel Xeon)."]}